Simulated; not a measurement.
{"property": "hyperfine couplings of a paramagnetic defect, as ESR and ENDOR would see them", "host": "silicon", "formula": "Si", "defect": "Ge on a site of Si next to Zn on a site of Si", "symbol": "Ge_Si–Zn_Si", "charge": 1, "spin_S": "3/2", "method": "Every coupling is calculated by DFT, and not measured, in the plane-wave PAW program VASP 6.6.1 (a patched build), with the tensors as in Szász, Hornos, Marsman and Gali (Phys. Rev. B 88, 075202). Each is under its method's name: the screened hybrid HSE06; DD-PBE0, an unscreened hybrid with a share of 1/ε∞ = 0.089 of exact exchange (with ε∞ from HSE06 in our DFT code); the meta-GGA r²SCAN; or the GGA PBEsol. With less exact exchange a trapped carrier tends to spread further. The cell has 216 sites, on r²SCAN's lattice from our DFT code, with the Γ point alone, a cutoff of 400 eV and the PAW files Ge_GW, Si_GW and Zn_GW. The starting structure and the spin came from an earlier search over sites, shapes and spins, in r²SCAN and HSE06 in our DFT code. HSE06 relaxed it at that spin, aiming at forces under 0.05 eV/Å. Each method was then made self-consistent at that one structure and spin, from HSE06's orbitals. To show the one k-point's error, which is probably smaller in the hybrids, PBEsol was also run on a 2×2×2 Monkhorst–Pack mesh. It leaves out the frozen core's polarisation at Ge, Si and Zn. No quadrupole coupling is given for Ge, as the field gradient there depends too much on the PAW file or on spin–orbit coupling. No zero-field splitting is given, since this method can't give one for spins on heavier atoms or on separate anions. The calculation is scalar-relativistic, with no spin–orbit coupling, and so has no g shift and no orbital term. It has no vibrations either. Nuclear spins, moments and abundances are from EasySpin's table, after Stone (IAEA INDC(NDS)-0658 and 0650). For Zn the quadrupole moment is from Stone's later table (INDC(NDS)-0833).", "lab_check": "For nuclei other than transition-metal guests' own, the method passed its check against 73 measured couplings of 45 centres: HSE06's median error in a coupling's size was 7%, with 65 within 30%. DD-PBE0's was 7%, r²SCAN's 10% and PBEsol's 19%. HSE06's median error in 16 measured quadrupole couplings' sizes was 8%, and 58 of 71 centres had the point group of their source's model. Signs weren't checked, and many of the measured values were read from abstracts or from others' tables. Another 8 measured centres have no finished calculation.", "known_error": "In tests in HSE06 on a few centres, the largest coupling of the atom with the most spin changed by up to 7% in a cell twice as large (5 centres, in SiC, AlN, Si₃N₄ and HfO₂), by up to 3% with a higher cutoff and finer grids (9 centres), and by under 1% when relaxed further (10). In the first two of those tests, weaker couplings changed by up to 11% and 6%. All of those were at the Γ point. For five more centres in smaller cells of InGaZnO₄, In₂O₃ and ZnO, three of them at a mean-value point, the higher cutoff and finer grids changed none by over 4%. In narrower gaps the spin reaches further, and the errors are larger: for Se⁺ in Si, in PBEsol, 512 sites on a mesh changed the nearest Si's coupling by about 20%, and a weaker one by over a factor of two. Each PAW file was tested on a few small radicals or free ions, against all-electron X2C in PySCF in the same functional, with the coupling's operator by our own code. Each isotope below has VASP's error in a for the worst test with s-like spin, and for the worst with pure p or d spin, whose a comes from polarisation alone, where there was such a test. Those errors are percentages of the all-electron HSE06 value, and a positive one lies on the side away from zero. With p or d spin, much of r²SCAN's and PBEsol's difference from HSE06 in a is this error in the core's treatment, so b and the atoms' spins compare the functionals more fairly. The field gradients weren't tested in that way. Quadrupole couplings of B, Zn, Ga, Ge and In may be somewhat off. Searching 61 defects again, with three times the random moves, found a lower state at 7 of their 183 stable charges (4%).", "definitions": "Couplings are for H = S·A·I, with the state's whole spin S, and include the sign of the isotope's magnetic moment. The isotropic part a is the contact term. The axial part b is half of the dipolar principal value of largest size, so an axial tensor has a + 2b along its axis and a − b across it. At g = 2, 28.0 MHz splits a line by 1 mT. Vzz is the electric field gradient's principal value of largest size, and η is |Vxx − Vyy|/|Vzz|. In the methods other than HSE06, b and Vzz are from the principal values whose axes lie nearest to HSE06's. An atom's spin is the net spin, in electrons, of all the space that is nearer to it than to any other atom, so a vacancy's is shared among its neighbours. The parts by angular momentum are those within its PAW sphere, which misses much of a diffuse orbital and can take in some of a neighbour's. Places are in Å from the defect's middle. They and the axes are in the Cartesian frame of the primitive cell below. A small v is a vacancy.", "notes": ["Another state, with S = 1/2, was relaxed too, and in HSE06 lies 0.07 eV above this one, which is too close to tell which is the ground state.", "In HSE06 14% of the net spin lies on the half of the cell's atoms that are furthest from the defect and from its main spins, so its couplings probably depend on the cell's size.", "In PBEsol on the mesh a level is partly filled, or a filled one lies above an empty one, so there the state isn't a gapped ground state at this spin.", "In PBEsol the largest coupling of the atom with the most spin differs between the one k-point and the mesh by 24% of the larger, so the other methods' values may be rough too."], "structure_in_HSE06": {"in_words": "One Zn lies on a 4-fold site of Si, with 3 Si at 2.44 to 2.45 Å and 1 Ge at 2.49 Å. One Ge lies on a 4-fold site of Si, with 3 Si at 2.39 Å and 1 Zn at 2.49 Å. Those two atoms are 2.49 Å apart.", "atoms_as_element_x_y_z_spin": ["Zn -0.72 -0.71 -0.73 0.35", "Ge 0.72 0.71 0.73 0.26", "Si 2.07 -0.72 2.07 0.04", "Si 2.06 2.07 -0.71 0.04", "Si -0.72 2.07 2.08 0.04", "Si 0.74 -2.11 -2.10 0.24", "Si -2.11 0.74 -2.10 0.24", "Si -2.11 -2.10 0.74 0.24"]}, "spin_on_all_atoms_by_element": {"HSE06": {"Ge": 0.26, "Si": 2.39, "Zn": 0.35}, "DD-PBE0": {"Ge": 0.22, "Si": 2.49, "Zn": 0.29}, "r²SCAN": {"Ge": 0.22, "Si": 2.5, "Zn": 0.29}, "PBEsol": {"Ge": 0.18, "Si": 2.58, "Zn": 0.24}, "PBEsol on the mesh": {"Ge": 0.21, "Si": 2.49, "Zn": 0.3}}, "isotopes": {"⁶⁷Zn": {"I": "5/2", "γ/2π_MHz/T": 2.669, "Q_barn": 0.122, "natural_abundance_percent": 4.1, "tests_on_radicals": {"with s-like spin": {"all_electron_a_in_HSE06_MHz": 577, "VASP's_error_percent": {"HSE06": -2, "r²SCAN": -1, "PBEsol": 0}}, "VASP's_error_in_b_in_HSE06_percent": 3}}, "⁷³Ge": {"I": "9/2", "γ/2π_MHz/T": -1.49, "Q_barn": -0.19, "natural_abundance_percent": 7.73, "tests_on_radicals": {"with s-like spin": {"all_electron_a_in_HSE06_MHz": -209, "VASP's_error_percent": {"HSE06": 1, "r²SCAN": -2, "PBEsol": 1}}, "with pure p spin": {"all_electron_a_in_HSE06_MHz": -60.2, "VASP's_error_percent": {"HSE06": -3, "r²SCAN": -14, "PBEsol": 0}}, "VASP's_error_in_b_in_HSE06_percent": 1}}, "²⁹Si": {"I": "1/2", "γ/2π_MHz/T": -8.465, "natural_abundance_percent": 4.6832, "tests_on_radicals": {"with s-like spin": {"all_electron_a_in_HSE06_MHz": -416, "VASP's_error_percent": {"HSE06": 1, "r²SCAN": -5, "PBEsol": 2}}, "with pure p spin": {"all_electron_a_in_HSE06_MHz": -145, "VASP's_error_percent": {"HSE06": 3, "r²SCAN": -15, "PBEsol": 8}}, "VASP's_error_in_b_in_HSE06_percent": -1}}}, "about_the_shells": "No symmetry was imposed on the runs. The approximate point group has those of the crystal's operations that keep the nearby atoms within 0.07 Å (0.2 Å in a flexible network, if its bonds match), and the main spins and their couplings within 15%, in HSE06 or on a mesh if one was run. Spins and tensors are averaged over it, since the supercell and its k-point often have less symmetry than the defect. Where they split like nuclei by more than that, the group found is too low. A shell is the nuclei of one element that lie about as far from the defect's middle and whose principal values match within about 5% of the largest, by symmetry or by chance. Its values are their mean, and its place, neighbours and axis are those of one of them. Only the defect's own atoms, those with the most spin and the most strongly coupled are given, and none that lies nearly as close to the defect's image in the next cell. The values are for one frozen structure, whose spin can be gathered on fewer atoms than ESR finds. A real centre that hops or tunnels between like distortions shows their average, and one on another of the host's sites may differ.", "approximate_point_group": "C3v", "shells": [{"nucleus": "⁶⁷Zn", "count": 1, "role": "the defect's own and the one with the most spin in HSE06", "place_Å": "-0.72 -0.71 -0.73", "neighbours": "3 Si at 2.44 to 2.45 Å and 1 Ge at 2.49 Å", "spin_on_each_atom": {"HSE06": 0.352, "DD-PBE0": 0.293, "r²SCAN": 0.287, "PBEsol": 0.241, "PBEsol on the mesh": 0.299}, "spin_in_its_sphere_in_HSE06": {"s": -0.008, "p": 0.17, "d": 0.02}, "isotropic_a_MHz": {"HSE06": -20.0, "DD-PBE0": -12.8, "r²SCAN": -13.5, "PBEsol": -4.52, "PBEsol on the mesh": -5.85}, "axial_b_MHz": {"HSE06": -0.1, "DD-PBE0": 0.0, "r²SCAN": 0.05, "PBEsol": -0.02, "PBEsol on the mesh": -0.06}, "principal_values_in_HSE06_MHz": [-20.2, -19.9, -19.9], "axis_of_b_in_HSE06": "0.58 0.58 0.58", "quadrupole_coupling_eQVzz/h_MHz": {"HSE06": 4.24, "DD-PBE0": 4.45, "r²SCAN": 4.74, "PBEsol": 4.24, "PBEsol on the mesh": 4.04}, "η_in_HSE06": 0.0}, {"nucleus": "⁷³Ge", "count": 1, "role": "the defect's own", "place_Å": "0.72 0.71 0.73", "from_the_nearest_atom_with_the_most_spin_Å": 2.49, "neighbours": "3 Si at 2.39 Å and 1 Zn at 2.49 Å", "spin_on_each_atom": {"HSE06": 0.261, "DD-PBE0": 0.219, "r²SCAN": 0.217, "PBEsol": 0.178, "PBEsol on the mesh": 0.208}, "spin_in_its_sphere_in_HSE06": {"s": 0.01, "p": 0.152, "d": 0.005}, "isotropic_a_MHz": {"HSE06": -6.86, "DD-PBE0": -5.82, "r²SCAN": -6.79, "PBEsol": -6.0, "PBEsol on the mesh": -6.57}, "axial_b_MHz": {"HSE06": -4.82, "DD-PBE0": -3.87, "r²SCAN": -3.95, "PBEsol": -2.95, "PBEsol on the mesh": -3.59}, "principal_values_in_HSE06_MHz": [-16.5, -2.03, -2.03], "axis_of_b_in_HSE06": "0.58 0.58 0.58"}, {"nucleus": "²⁹Si", "count": 3, "place_Å": "0.74 -2.11 -2.10", "from_the_nearest_atom_with_the_most_spin_Å": 2.44, "neighbours": "3 Si at 2.34 Å and 1 Zn at 2.44 Å", "spin_on_each_atom": {"HSE06": 0.242, "DD-PBE0": 0.202, "r²SCAN": 0.198, "PBEsol": 0.167, "PBEsol on the mesh": 0.197}, "spin_in_its_sphere_in_HSE06": {"s": 0.007, "p": 0.1, "d": 0.005}, "isotropic_a_MHz": {"HSE06": -17.2, "DD-PBE0": -14.1, "r²SCAN": -19.4, "PBEsol": -14.1, "PBEsol on the mesh": -17.0}, "axial_b_MHz": {"HSE06": -10.2, "DD-PBE0": -8.15, "r²SCAN": -7.99, "PBEsol": -6.28, "PBEsol on the mesh": -7.69}, "principal_values_in_HSE06_MHz": [-37.6, -7.0, -6.94], "axis_of_b_in_HSE06": "0.58 -0.58 -0.58"}, {"nucleus": "²⁹Si", "count": 3, "place_Å": "3.41 0.68 3.42", "from_the_nearest_atom_with_the_most_spin_Å": 6.01, "neighbours": "4 Si at 2.36 Å", "spin_on_each_atom": {"HSE06": 0.035, "DD-PBE0": 0.033, "r²SCAN": 0.034, "PBEsol": 0.031, "PBEsol on the mesh": 0.034}, "spin_in_its_sphere_in_HSE06": {"s": 0.001, "p": 0.015, "d": 0.001}, "isotropic_a_MHz": {"HSE06": -2.99, "DD-PBE0": -2.6, "r²SCAN": -4.2, "PBEsol": -2.68, "PBEsol on the mesh": -4.1}, "axial_b_MHz": {"HSE06": -1.64, "DD-PBE0": -1.48, "r²SCAN": -1.47, "PBEsol": -1.26, "PBEsol on the mesh": -1.45}, "principal_values_in_HSE06_MHz": [-6.27, -1.36, -1.35], "axis_of_b_in_HSE06": "0.63 0.47 0.63"}, {"nucleus": "²⁹Si", "count": 3, "place_Å": "-4.78 -4.78 0.68", "from_the_nearest_atom_with_the_most_spin_Å": 5.92, "neighbours": "4 Si at 2.36 Å", "spin_on_each_atom": {"HSE06": 0.034, "DD-PBE0": 0.033, "r²SCAN": 0.033, "PBEsol": 0.03, "PBEsol on the mesh": 0.033}, "spin_in_its_sphere_in_HSE06": {"s": 0.001, "p": 0.015, "d": 0.001}, "isotropic_a_MHz": {"HSE06": -2.86, "DD-PBE0": -2.47, "r²SCAN": -4.05, "PBEsol": -2.64, "PBEsol on the mesh": -4.22}, "axial_b_MHz": {"HSE06": -1.68, "DD-PBE0": -1.5, "r²SCAN": -1.48, "PBEsol": -1.27, "PBEsol on the mesh": -1.46}, "principal_values_in_HSE06_MHz": [-6.23, -1.2, -1.16], "axis_of_b_in_HSE06": "0.62 0.62 -0.47"}, {"nucleus": "²⁹Si", "count": 6, "place_Å": "3.41 -4.78 -2.05", "from_the_nearest_atom_with_the_most_spin_Å": 5.95, "neighbours": "4 Si at 2.36 Å", "spin_on_each_atom": {"HSE06": 0.033, "DD-PBE0": 0.031, "r²SCAN": 0.031, "PBEsol": 0.029, "PBEsol on the mesh": 0.032}, "spin_in_its_sphere_in_HSE06": {"s": 0.001, "p": 0.015, "d": 0.001}, "isotropic_a_MHz": {"HSE06": -2.54, "DD-PBE0": -2.19, "r²SCAN": -3.7, "PBEsol": -2.41, "PBEsol on the mesh": -3.86}, "axial_b_MHz": {"HSE06": -1.62, "DD-PBE0": -1.44, "r²SCAN": -1.42, "PBEsol": -1.22, "PBEsol on the mesh": -1.4}, "principal_values_in_HSE06_MHz": [-5.78, -0.93, -0.91], "axis_of_b_in_HSE06": "0.63 -0.62 -0.46"}, {"nucleus": "²⁹Si", "count": 3, "place_Å": "-3.42 -3.42 -0.69", "from_the_nearest_atom_with_the_most_spin_Å": 3.82, "neighbours": "4 Si at 2.35 to 2.36 Å", "spin_on_each_atom": {"HSE06": 0.037, "DD-PBE0": 0.037, "r²SCAN": 0.035, "PBEsol": 0.036, "PBEsol on the mesh": 0.039}, "spin_in_its_sphere_in_HSE06": {"p": 0.014, "d": 0.003}, "isotropic_a_MHz": {"HSE06": 0.05, "DD-PBE0": -0.21, "r²SCAN": -1.93, "PBEsol": -0.87, "PBEsol on the mesh": -2.11}, "axial_b_MHz": {"HSE06": -1.42, "DD-PBE0": -1.26, "r²SCAN": -1.22, "PBEsol": -1.08, "PBEsol on the mesh": -1.17}, "principal_values_in_HSE06_MHz": [-2.78, 1.53, 1.42], "axis_of_b_in_HSE06": "0.69 0.69 0.23"}, {"nucleus": "²⁹Si", "count": 3, "place_Å": "2.07 -0.72 2.07", "from_the_nearest_atom_with_the_most_spin_Å": 3.95, "neighbours": "3 Si at 2.35 to 2.36 Å and 1 Ge at 2.39 Å", "spin_on_each_atom": {"HSE06": 0.043, "DD-PBE0": 0.043, "r²SCAN": 0.04, "PBEsol": 0.041, "PBEsol on the mesh": 0.045}, "spin_in_its_sphere_in_HSE06": {"p": 0.016, "d": 0.003}, "isotropic_a_MHz": {"HSE06": 0.7, "DD-PBE0": 0.25, "r²SCAN": -1.77, "PBEsol": -0.68, "PBEsol on the mesh": -1.73}, "axial_b_MHz": {"HSE06": -1.65, "DD-PBE0": -1.48, "r²SCAN": -1.44, "PBEsol": -1.27, "PBEsol on the mesh": -1.36}, "principal_values_in_HSE06_MHz": [-2.6, 2.35, 2.35], "axis_of_b_in_HSE06": "0.68 -0.26 0.68"}], "agreement_between_methods": {"about": "Each is against HSE06. The overlap is 1 − Σ|s − s′|/Σ(|s| + |s′|) over all atoms, and is 1 where their spins are the same. The counts and the mean are over the shells above that have a principal value of 5 MHz or more in HSE06, and the mean is of the changes' sizes, in the principal value whose axis lies nearest to that of HSE06's largest.", "DD-PBE0": {"overlap_of_the_atoms'_spins": 0.92, "shells_with_the_same_sign_of_a": "6 of 6", "same_strongest_shell": true, "mean_change_in_the_largest_principal_value_percent": 18}, "r²SCAN": {"overlap_of_the_atoms'_spins": 0.9, "shells_with_the_same_sign_of_a": "6 of 6", "same_strongest_shell": true, "mean_change_in_the_largest_principal_value_percent": 15}, "PBEsol": {"overlap_of_the_atoms'_spins": 0.84, "shells_with_the_same_sign_of_a": "6 of 6", "same_strongest_shell": true, "mean_change_in_the_largest_principal_value_percent": 31}}, "host_crystal": {"space_group": "Fd-3m", "primitive_cell_Å": ["0.0000 2.7221 -2.7221", "-2.7221 -2.7221 0.0000", "0.0000 2.7221 2.7221"], "supercell_matrix": [[-3, -6, -3], [-3, 0, 3], [-3, 0, -3]], "nearest_image_Å": 16.3}, "run_times": ["a rough start in PBEsol or PBEsol+U, an HSE06 relaxation, and the couplings in HSE06 and then in the three other methods, and in PBEsol on a mesh, in VASP (216 atoms): 6,688 s on 32 vCPUs (AMD EPYC).", "a rough start in PBEsol or PBEsol+U and an HSE06 relaxation of the other state, in VASP (216 atoms): 3,990 s on 32 vCPUs (AMD EPYC)."]}